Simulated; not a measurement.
{"formula": "Ni3Si", "space_group": "Pm-3m", "property": "relaxed structure and ground state", "method": {"name": "r²SCAN0", "program": "dft", "in_general": "The crystal is relaxed with density functional theory in a plane-wave PAW code, using r²SCAN0, a hybrid of r²SCAN with a quarter of exact exchange, with spin. DFT starts from a learned potential's guess (PET-MAD or PET-OMat) where that lies near the starting structure, and from the starting structure too where the guess goes far. A few collinear magnetic orders are tried wherever a moment survives, and the relaxation keeps the starting symmetry unless such an order lowers it. All this is at 0 K, for perfectly ordered crystals, without zero-point energy, spin–orbit coupling, a Hubbard U or long-range dispersion forces. Here r²SCAN relaxes each crystal first and searches its magnetic orders. r²SCAN0 then relaxes it again on a coarser k-mesh, and its energy is corrected to the usual mesh by the change that r²SCAN shows between the two. In HSE06, where we tested it, that leaves an error of about 2 meV per atom in an insulator, and up to 20 in a metal. Where both functionals give a crystal no moments and a gap of over 0.15 eV, and r²SCAN shows that the coarser mesh displaces its structure, that is corrected in the same way.", "caveats": ["Elemental Ni's magnetic order and energy are in doubt, since its d orbitals have several states. In our tests in HSE06, a ferromagnet of lower symmetry lay 0.05 eV per atom below the cubic one that was compared."]}, "notes": ["r²SCAN0 began from r²SCAN's result, and ran on a coarser k-mesh. Its energy is corrected to the usual mesh by the change that r²SCAN shows between the two, which in a metal leaves it uncertain by 5 to 20 meV per atom.", "Elemental Ni's magnetic order and energy are in doubt, since its d orbitals have several states. In our tests in HSE06, a ferromagnet of lower symmetry lay 0.05 eV per atom below the cubic one that was compared."], "caution": "Some of these results are doubtful; see the notes after them.", "structure": {"cell": {"a": 3.434}, "sites": [["Ni", "3c", 0, 0.5, 0.5], ["Si", "1a", 0, 0, 0]], "relaxed_in": "r²SCAN0", "starting_structure": "a calculated one from the Materials Project", "before_relaxation": {"space_group": "Pm-3m", "cell": {"a": 3.464}, "sites": [["Ni", "3c", 0, 0.5, 0.5], ["Si", "1a", 0, 0, 0]]}}, "values": {"volume_Å3_per_atom": 10.12, "density_g_per_cm3": 8.37, "formation_energy_eV_per_atom": -0.27, "band_gap_eV": 0.0, "magnetic_order": "ferromagnetic", "net_spin_moment_μB_per_formula_unit": 0.12, "largest_atomic_spin_moment_μB": 0.07}, "notes_on_the_results": {"notes": ["Relaxed Ni₃Si: space group Pm-3m, 4 atoms in the primitive cell, 10.12 Å³ per atom, 8.37 g/cm³", "Neighbours: Ni has 8 Ni at 2.43 Å and 4 Si at 2.43 Å [cuboctahedron]. Si has 12 Ni at 2.43 Å [cuboctahedron]. The shortest Si–Si distance is 3.43 Å.", "Formation energy: −0.270 eV per atom, from fcc Ni (space group Fm-3m, antiferromagnetic in the lowest state that our search found in r²SCAN0, unlike the real metal) and Si (space group Fd-3m).", "Magnetism: ferromagnetic, with a net moment of 0.12 μB per formula unit (μ₀M = 0.035 T). The moments within atomic spheres, whose radii are about 0.4 of each atom's shortest bond and so grow with it, are Ni 0.07 μB. r²SCAN gives smaller moments or none. A start with parallel high spins in r²SCAN0 ends with a net moment of 0.12 μB per formula unit, on 500 k-points. So faint a moment can come from the mesh, and it was tested on two finer ones. On 864 points it is 0.15 μB, and lowers the energy by 2.41 meV per atom. On 1,372 points it is 0.11 μB, and lowers the energy by 1.29 meV per atom. Opposed spins of that size weren't tried, so they may lie lower. The DFT code warns that on 864 and on 1,372 points the run without spin is probably on a saddle, so the state without moments may lie lower there than is given.", "r²SCAN had relaxed the crystal to 10.40 Å³ per atom.", "Band gap (r²SCAN0): none, so it is a metal."], "on_the_method": {"caveats": ["Opposed spins of that size weren't tried, so they may lie lower. The DFT code warns that on 864 and on 1,372 points the run without spin is probably on a saddle, so the state without moments may lie lower there than is given."]}}, "run_times": {"this_calculation": ["r²SCAN single point, 10 runs (4 atoms): from 2 s (686 k-points, light settings) to 48 s (5,324 k-points, spin-polarised) on 4 vCPUs (AMD EPYC), summing to 2.2 min.", "r²SCAN relaxation, 2 runs (4 atoms): 21 s (5,324 k-points, 4 steps) and 26 s (864 k-points, spin-polarised, 5 steps) on 4 vCPUs (AMD EPYC).", "r²SCAN0 single point, 3 runs (4 atoms, 500 k-points): from 27 s to 71 s (spin-polarised) on 16 vCPUs, summing to 2.8 min.", "r²SCAN0 relaxation, 2 runs (4 atoms, 500 k-points, 5 steps): 1.9 min (spin-polarised) and 2.4 min on 16 vCPUs.", "r²SCAN0 single point, 6 runs (4 atoms): from 2.1 min (864 k-points) to 9.6 min (1,372 k-points, spin-polarised) on 16 vCPUs (Intel Xeon), summing to 31 min.", "r²SCAN0 single point, with its SCF unconverged (4 atoms, 1,372 k-points, spin-polarised): 79 s on 16 vCPUs (Intel Xeon).", "Together these used 11 vCPU-hours."]}}